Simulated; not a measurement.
{"formula": "Sc12NiIn3", "space_group": "P4/mmm", "property": "plasma frequency and Fermi velocity", "method": {"name": "r²SCAN", "program": "The DFT code and BoltzTraP2 26.3.1", "known_error": "In our tests on 28 metals, its plasma frequencies missed the measured ones by 13% in the median and were mostly too high, most of all in the magnets Fe and FeSn, at 1.7 and 2.6 times the measured."}, "notes": ["BoltzTraP2 interpolated the bands from 396 irreducible k-points. The sums over the Fermi surface are at 300 K, without spin–orbit coupling. The plasma frequency is Drude's, unscreened. All electrons are taken to have one mean free path λ, which isn't calculated. Correlations that make electrons heavier are left out.", "These are the figures of the magnetic order that is given, and can change much with that order.", "The remaining notes are on the crystal's structure and ground state.", "r²SCAN can give a metal moments that are too large, or that the real one lacks, and can choose the wrong order."], "caution": "The crystal's structure or ground state is in some doubt; see the notes after the results.", "values": {"plasma_frequency_eV": 1.79, "rms_fermi_velocity_1e5_m_per_s": 1.77, "resistivity_times_mean_free_path_1e-16_ohm_m2": 31.4, "lowest_plasma_frequency_eV": 1.7, "highest_plasma_frequency_eV": 1.95, "resistivity_times_mean_free_path_along_best_axis_1e-16_ohm_m2": 28.6, "resistivity_times_mean_free_path_along_worst_axis_1e-16_ohm_m2": 33.0, "spin_polarisation_of_current_percent": 2}, "structure": {"cell": {"a": 4.518, "c": 17.436}, "sites": [["Sc", "1a", 0, 0, 0], ["Sc", "1b", 0, 0, 0.5], ["Sc", "2g", 0, 0, 0.2396], ["Sc", "4i", 0, 0.5, 0.1084], ["Sc", "4i", 0, 0.5, 0.3701], ["Ni", "1c", 0.5, 0.5, 0], ["In", "1d", 0.5, 0.5, 0.5], ["In", "2h", 0.5, 0.5, 0.2404]], "relaxed_in": "r²SCAN", "starting_structure": "a calculated one from the Alexandria database"}, "ground_state": {"method": "r²SCAN", "program": "dft", "energy_above_hull_meV_per_atom": 85, "magnetic_order": "ferromagnetic", "kind_of_order_is_decided_in_this_method": false}, "notes_on_the_results": {"notes": ["The plasma frequency is 1.70 eV in the ab plane and 1.95 along c, with a root mean square of 1.79.", "The resistivity times λ is 33.0 × 10⁻¹⁶ Ω m² in the ab plane and 28.6 along c, with a harmonic mean of 31.4.", "The mean plasma frequency is 1.28 eV for the majority spin and 1.25 eV for the minority spin, which add in squares. In these sums the two spins have 0.70 and 0.17 states per eV and atom, with root-mean-square velocities of 1.40 and 2.82 × 10⁵ m/s. With one relaxation time, the current's spin polarisation is 2%, in favour of the majority spin.", "The remaining notes are on the crystal's structure and ground state.", "The magnetic order is undecided, since the lowest states are too close to rank with confidence."]}, "run_times": {"this_property": ["r²SCAN single point with band energies, 7 runs (16 atoms, 256 k-points, spin-polarised): from 50 s (bands at 77 k-points) to 3.2 min (bands at 320 k-points) on 16 vCPUs (Intel Xeon), summing to 14 min.", "BoltzTraP2, band interpolation and Boltzmann transport, 4 runs (16 atoms): from 4 s (27 bands, 33 irreducible k-points) to 8 s (26 bands, 396 irreducible k-points) on 4 vCPUs (AMD EPYC), summing to 22 s.", "Together these used 3.7 vCPU-hours."]}}